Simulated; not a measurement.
{"formula": "Sr2VS4", "space_group": "Pnn2", "property": "lattice thermal conductivity", "of": {"temperature_K": 300}, "method": {"name": "the phonons' Boltzmann equation with three-phonon, four-phonon and isotope scattering but none by spins, and wave-like tunnelling between branches, on forces from r²SCAN+rVV10", "program": "The DFT code, phono3py 4.13 and FourPhonon 1.3, with our own scripts for the force constants", "known_error": "In our test of r²SCAN near 300 K on 44 crystals that are bonded in three dimensions, it lay typically 13% above single crystals' measured values and 50% above polycrystals', and one in ten was off by a factor of 2. None of those was a metal or a magnet, or held hydrogen."}, "notes": ["The crystal is taken as perfectly ordered, and any mixing of its elements on one kind of site, as in a solid solution, would usually lower the conductivity, and greatly if their masses differ widely.", "The conductivity is a mean over directions, for the perfect lattice as it is at 0 K, whether or not that survives to this temperature.", "The force constants were fitted to the forces in 36 randomly displaced supercells, with Born charges found by perturbation theory with PBEsol+U, on the crystal as relaxed in that, with a U of 2.4 eV on V.", "The forces are those of the ferromagnetic state that was calculated, at 0 K. Heat that the spins carry is left out, and so is their scattering of phonons. That scattering would lower the lattice's part, above all where the spins are disordered. In our test at 300 K, MnF₂, MnO and MnTe, and NiO and Fe₂O₃ with a U, came out at 0.7 to 1.4 times their measured conductivities, but Cr₂O₃ at 3.4 times.", "The strongest bonds set the cubic forces' share, which says little of a loosely held atom.", "The carriers' medians are weighted by the heat that each mode carries, and that of the free path needn't be the product of the other two. These medians follow whichever modes still carry the heat, so more scattering can raise them.", "Branches are counted from the lowest at each wavevector.", "The phonons' mesh has 225 wavevectors, and a listed mode's share of the heat is that of all its equivalent wavevectors together. The modes nearest Γ also stand for the longer waves that the mesh misses, so their shares, and those of the lowest frequencies, depend on the mesh.", "Tunnelling between branches is in the conductivity, and is left out of the shares of the heat and of the medians.", "An element's sites are numbered in the order in which the structure lists them.", "The heat capacity and the diffusivity too are the vibrations' alone.", "Wavevectors q are in the reciprocal axes of the conventional cell.", "The remaining notes are on the crystal's structure and ground state.", "Without a U, the gap in r²SCAN+rVV10 of a compound with moments on an open d shell can be several times too narrow.", "r²SCAN+rVV10 can choose the wrong magnetic order, or give one to a crystal that really has none."], "structure": {"cell": {"a": 9.695, "b": 10.181, "c": 7.206}, "sites": [["Sr", "2a", 0, 0, 0], ["Sr", "2b", 0, 0.5, 0.449], ["Sr", "4c", 0.2456, 0.1903, 0.527], ["V", "4c", 0.2447, 0.7751, 0.5187], ["S", "4c", 0.0605, 0.784, 0.3365], ["S", "4c", 0.0666, 0.2761, 0.8515], ["S", "4c", 0.2388, 0.5817, 0.6611], ["S", "4c", 0.2403, 0.9313, 0.7353]], "relaxed_in": "r²SCAN+rVV10", "starting_structure": "a calculated one from the Open Quantum Materials Database"}, "values": {"conductivity_W_per_m_K": 0.69, "conductivity_by_axis_W_per_m_K": {"a": 0.72, "b": 0.69, "c": 0.64}, "isotopically_pure_conductivity_W_per_m_K": 0.69, "conductivity_in_100_nm_grains_W_per_m_K": 0.59, "conductivity_by_axis_within_one_100_nm_grain_W_per_m_K": {"a": 0.62, "b": 0.59, "c": 0.57}, "frequency_below_which_heat_is_carried_in_100_nm_grains_cm-1": {"50%": 37, "90%": 154}, "percent_of_heat_by_the_lowest_three_branches_in_100_nm_grains": 52, "lattice_thermal_diffusivity_mm2_per_s": 0.46, "isochoric_heat_capacity_MJ_per_m3_K": 1.49, "heat_carriers": {"median_free_path_nm": 11, "median_speed_km_per_s": 2.0, "median_lifetime_ps": 4.6, "percent_of_heat_capacity_that_carries_half_the_heat": 0.41}, "frequency_below_which_heat_is_carried_cm-1": {"50%": 29, "90%": 132}, "percent_of_heat_by_frequency_cm-1": {"0 to 25": 35, "25 to 50": 32, "50 to 75": 11, "75 to 100": 7, "100 to 125": 5, "125 to 150": 2, "150 to 175": 1, "175 to 200": 1, "200 to 225": 0, "225 to 250": 1, "over 250": 5}, "percent_of_heat_by_branch": {"1": 19, "2": 29, "3": 12, "4": 4, "5": 1, "6": 2, "7 to 84": 32}, "modes_that_carry_the_most_heat": [{"branch": 2, "at": "q = (1/5, 0, 0)", "equivalent_wavevectors": 2, "frequency_cm-1": 19, "speed_km_per_s": 2.7, "lifetime_ps": 35, "percent_of_heat": 6.0}, {"branch": 2, "at": "q = (0, 1/5, 0)", "equivalent_wavevectors": 2, "frequency_cm-1": 17, "speed_km_per_s": 2.5, "lifetime_ps": 34, "percent_of_heat": 4.9}, {"branch": 3, "at": "q = (0, 1/5, 0)", "equivalent_wavevectors": 2, "frequency_cm-1": 25, "speed_km_per_s": 3.8, "lifetime_ps": 13, "percent_of_heat": 4.2}, {"branch": 3, "at": "q = (0, 0, 1/9)", "equivalent_wavevectors": 2, "frequency_cm-1": 25, "speed_km_per_s": 4.5, "lifetime_ps": 12, "percent_of_heat": 3.9}, {"branch": 2, "at": "q = (1/5, 0, 1/9)", "equivalent_wavevectors": 4, "frequency_cm-1": 22, "speed_km_per_s": 2.5, "lifetime_ps": 15, "percent_of_heat": 3.5}, {"branch": 1, "at": "q = (0, 1/5, 1/9)", "equivalent_wavevectors": 4, "frequency_cm-1": 20, "speed_km_per_s": 2.2, "lifetime_ps": 17, "percent_of_heat": 3.0}, {"branch": 1, "at": "q = (1/5, 0, 0)", "equivalent_wavevectors": 2, "frequency_cm-1": 15, "speed_km_per_s": 2.0, "lifetime_ps": 27, "percent_of_heat": 2.7}, {"branch": 2, "at": "q = (0, 0, 1/9)", "equivalent_wavevectors": 2, "frequency_cm-1": 12, "speed_km_per_s": 2.2, "lifetime_ps": 34, "percent_of_heat": 2.6}], "heat_capacity_weighted_anharmonic_linewidth_percent_of_frequency": 3.9, "cubic_forces_at_classical_thermal_displacements_percent_of_harmonic": 19, "four_phonon_percent_of_heat_carrying_phonons_scattering": 12, "tunnelling_percent_of_conductivity": 33}, "ground_state": {"method": "r²SCAN+rVV10", "program": "dft", "energy_above_hull_meV_per_atom": 92, "magnetic_order": "ferromagnetic", "kind_of_order_is_decided_in_this_method": false}, "notes_on_the_results": {"notes": ["The conductivity would be 10% higher without four-phonon scattering, and unchanged in the relaxation-time approximation.", "Our own correction for the longest sound waves, which phono3py's mesh samples poorly, gives 12% of the conductivity.", "The grains' walls are taken to scatter every phonon. The conductivity in grains includes 0.23 W/(m K) of tunnelling, which was calculated again with the walls' scattering added to the modes' widths. The values by axis within one grain include tunnelling.", "Tunnelling isn't calculated again for the mean values without four-phonon scattering and with one isotope of each element, but is held at 0.23 W/(m K).", "By the fitted force constants, the lowest optical mode at Γ is 34 cm⁻¹, with 74% of its kinetic energy on Sr (45% on Sr2 and 23% on Sr1) and 22% on S (10% on S3); and the lowest mode of the waves that double the cell, at q = (0, 1/2, 1/2), is 15 cm⁻¹, with 76% of its kinetic energy on Sr (39% on Sr2 and 34% on Sr3) and 22% on S. Under 40 cm⁻¹ the fit can be off by tens of cm⁻¹, and can hide a weak instability. A mode can be low because its atoms are heavy, so these shares needn't show which atom is held most loosely.", "A separate calculation of its harmonic spectrum, by frozen waves, found no imaginary mode at its own wavevectors.", "The remaining notes are on the crystal's structure and ground state.", "The crystal's relaxation began in space group Ama2 with 14 atoms in the primitive cell, and didn't keep that symmetry."]}, "run_times": {"this_property": ["Drawing of randomly displaced supercells: 4 s on 4 vCPUs (AMD EPYC).", "r²SCAN+rVV10 single point, 24 runs (spin-polarised): from 4.8 min (224 atoms, 2×2×2 k-mesh) to 38 min (280 atoms, 12 k-points) on 32 vCPUs, summing to 5.5 h.", "r²SCAN+rVV10 single point, 16 runs (spin-polarised): from 4.2 min (168 atoms, 4 k-points) to 23 min (168 atoms, 12 k-points) on 16 vCPUs (Intel Xeon), summing to 3.5 h.", "PBEsol+U single point, 4 runs (spin-polarised): from 19 s (56 atoms, 2×2×2 k-mesh) to 86 s (56 atoms, 32 k-points) on 16 vCPUs (Intel Xeon), summing to 3.0 min.", "PBEsol+U search for the lowest filling of the orbitals (56 atoms, 2 k-points, spin-polarised, light settings): 5.6 min on 16 vCPUs (Intel Xeon).", "PBEsol+U relaxation (56 atoms, 16 k-points, spin-polarised, 6 steps): 2.6 min on 16 vCPUs (Intel Xeon).", "PBEsol+U single point with band energies, 3 runs (28 atoms, 60 k-points, spin-polarised): from 56 s (bands at 15 k-points) to 79 s (bands at 42 k-points) on 16 vCPUs (Intel Xeon), summing to 3.2 min.", "PBEsol+U DFPT permittivity and Born charges with their ground state (28 atoms, 60 k-points, further k-points of its own for the field's response, spin-polarised): 5.5 min on 16 vCPUs (Intel Xeon).", "phono3py and FourPhonon, phonon Boltzmann transport with three-phonon scattering and randomly sampled four-phonon processes, after a fit of force constants to given forces (28 atoms, 225 three-phonon q-points): 8.6 min on 16 vCPUs (AMD EPYC).", "Together these used 240 vCPU-hours."]}}